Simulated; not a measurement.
{"formula": "Fe7Ir", "space_group": "Im-3m", "property": "electric field gradients and quadrupole couplings", "method": {"name": "r²SCAN", "program": "dft", "known_error": "In our tests on 74 crystals, none a known magnet or with a U, 83 quadrupole couplings lay typically 10% from the measured ones, but small ones can be far off, and in four salts with nearly degenerate d orbitals Fe's Mössbauer splittings were mostly 1.6 to 3 times too large."}, "notes": ["Vzz at other sites: Ir 0 by symmetry.", "Spin–orbit coupling is left out, which can move the gradients at and beside Ir. In our tests it moved some heavy elements' by next to nothing, and Bi's in Bi₂Se₃ by over half.", "The gradients are those of the magnetic state, whose order, uneven filling of the orbitals or slight distortion can give a site a gradient or an asymmetry that the structure's symmetry forbids.", "The remaining notes are on the crystal's structure and ground state.", "The magnetic orders were compared without spin–orbit coupling, which is strong on Ir, and can change which is lowest.", "r²SCAN can give a metal moments that are too large, or that the real one lacks, and can choose the wrong order."], "caution": "Some of these results are doubtful; see the notes after them.", "structure": {"cell": {"a": 5.806}, "sites": [["Fe", "6b", 0, 0.5, 0.5], ["Fe", "8c", 0.25, 0.25, 0.25], ["Ir", "2a", 0, 0, 0]], "relaxed_in": "r²SCAN", "starting_structure": "a calculated one, made by putting other elements into a structure from the Materials Project or the Crystallography Open Database and relaxing it with the learned potential PET-OMat"}, "values": {"sites": null}, "ground_state": {"method": "r²SCAN", "program": "dft", "energy_above_hull_meV_per_atom": 0, "magnetic_order": "ferromagnetic"}, "notes_on_the_results": {"notes": ["The gradients are for atoms at rest. Vzz is the tensor's principal value of largest size, in 10²¹ V/m², and η its asymmetry. A site's number counts its element's sites in the structure's order. None is given as a value, since a gradient at Fe didn't settle.", "At Fe1, Vzz = +0.90 along ⟨100⟩ and η = 0.", "The gradient at Fe2 didn't settle, since its Vzz of about +0.04 changes by 0.05 on a coarser mesh of k-points.", "By Löwdin's projections, Fe1's d orbitals hold 6.76 electrons, and dxy + dx²−y² − (dxz + dyz)/2 − dz² is +0.02, with z along the axis of Vzz. These counts move charge from anions to cations, so they compare only between sites with like neighbours, and to about 0.03 electron. A positive imbalance makes Vzz more positive, but uneven p orbitals, which aren't counted, often outweigh it.", "At another element's site that isn't called unsure, a coarser mesh of k-points may change the gradient by up to a quarter, or by 0.04 × 10²¹ V/m² where it is small."]}, "run_times": {"this_property": ["r²SCAN single point with electric field gradients (8 atoms, 16×16×16 k-mesh, spin-polarised): 27 s on 16 vCPUs (AMD EPYC).", "r²SCAN single point with electric field gradients (8 atoms, 13×13×13 k-mesh, spin-polarised): 43 s on 4 vCPUs (AMD EPYC).", "r²SCAN single point (8 atoms, 10×10×10 k-mesh, spin-polarised): 31 s on 4 vCPUs (AMD EPYC).", "Together these used 12 vCPU-minutes."]}}